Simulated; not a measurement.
{"formula": "Ho3CrB7", "space_group": "Cmcm", "property": "optical response and colour of a metal", "method": {"name": "r²SCAN", "program": "our DFT code", "known_error": "In our tests on 21 metals, its reflectance near 633 nm missed the measured one by 4 percentage points in the median, but by 19 to 28 in copper, TiN and AuAl₂, and in an earlier test by 38 in VN."}, "notes": ["The spectrum is that of independent particles, without local fields or spin–orbit coupling. The free electrons' damping isn't calculated, but taken as 0.1 eV. The transitions between bands are smeared by 0.1 eV, and their lifetimes, which would smooth peaks and dips, are left out.", "A reflectance is a flat surface's at normal incidence, and the colour is that of its mirror reflection in daylight. They and ε are means over polarisations. The film is free-standing and has that mean ε, and the sunlight is AM1.5G. The sphere is far smaller than the wavelength, and a value for a range is a mean over photon energy.", "These are the figures of the magnetic order that is given, and can change much with that order. The plasma energy and colour can be far off if the moments are false. The 4f electrons of Ho are held in the core, so every transition from or to them is missing.", "The lowest plasmon is taken as the first energy at which ε₁ rises through zero with an ε₂ under 2, or under 5 if that zero is sharp. The strongest peak of energy loss can lie far higher. Over 8 eV ε₁ often grazes zero, so the plasmon can be many eV wide, and another zero could have counted. Its energy hasn't been tested against measurement.", "The remaining notes are on the crystal's structure and ground state.", "Ho is calculated as trivalent, with its 4f electrons held in the core, so their moment and levels are left out. Its PAW file is pslibrary's, regenerated with an added f projector that was set by agreement with VASP.", "r²SCAN can give a metal moments that are too large, or that the real one lacks, and can choose the wrong order."], "values": {"unscreened_plasma_energy_of_free_electrons_eV": 2.01, "least_unscreened_plasma_energy_over_polarisations_eV": 0.83, "polarisation_of_plasmon_and_onset": "along a", "lowest_plasmon_eV": 18.83, "interband_onset_eV": null, "reflectance_percent": {"450 nm": 40, "550 nm": 43, "633 nm": 42, "650 nm": 43}, "permittivity_at_633_nm": {"ε1": 7.7, "ε2": 14}, "interband_ε2": {"0.5 eV": 30, "0.75 eV": 20, "1 eV": 17, "1.25 eV": 16, "1.5 eV": 14, "2 eV": 14, "3 eV": 12, "5 eV": 8.0}, "colour_CIELAB": {"L*": 71, "a*": -1, "b*": 3, "C*": 3}, "sunlight_absorbed_by_an_opaque_piece_percent": 56, "daylight_through_a_10_nm_film_percent": 31, "width_of_hyperbolic_range_eV": 0.0, "absorption_of_a_small_sphere_in_water_um2_per_um3": {"400 to 700 nm": 13, "700 to 1350 nm": 5.9}, "mean_interband_ε2_from_800_to_2500_nm": 18}, "structure": {"cell": {"a": 3.434, "b": 15.709, "c": 9.306}, "sites": [["Ho", "4c", 0, 0.2425, 0.25], ["Ho", "8f", 0, 0.1056, 0.5599], ["Cr", "4c", 0, 0.0532, 0.25], ["B", "4c", 0, 0.4581, 0.25], ["B", "8f", 0, 0.2731, 0.5329], ["B", "8f", 0, 0.3691, 0.651], ["B", "8f", 0, 0.4792, 0.5961]], "relaxed_in": "r²SCAN", "starting_structure": "a measured one from the Crystallography Open Database"}, "ground_state": {"method": "r²SCAN", "program": "our DFT code", "energy_above_hull_meV_per_atom": 0, "magnetic_order_without_4f_moments": "antiferromagnetic"}, "notes_on_the_results": {"notes": ["The free electrons' plasma energy is 2.01 eV (3.1 along a, 0.8 along b and 1.3 along c). The plasmon is given for light polarised along a, where the crystal conducts best. That polarisation's ε₁ first rises through zero at 0.98 eV, but with an ε₂ of 10 that is too damped to count as a plasmon. The lowest zero that is sharp, or has little loss, is the plasmon at 18.83 eV.", "For light polarised along a, the ε₂ of the transitions between bands is already over 1 at 0.3 eV, the lowest energy that is looked at, so no onset is given. A clear window, in which it stays under 1 just above the plasmon, is looked for only where the plasmon lies under 5 eV.", "At 633 nm, depending on the polarisation, it reflects 37% along a, 45% along b and 46% along c, a contrast of 9 points.", "The absorption of a small sphere of it in water has no strong, clear peak between 0.5 and 5 eV, but rises to 46 μm² per μm³ by 5 eV. The sphere's plasmon needs ε₁ near −3.5 and a small ε₂.", "From 5.84 eV to 8 eV, the highest that is looked at, ε₁ is negative for one polarisation and positive for another, and that is the widest of several such stretches. But to count as hyperbolic it has to be larger in size than ε₂ in both, and no such range is 0.05 eV wide. Within that stretch it comes nearest at 7.08 eV, where ε is −0.72 + 6.4i along a, 1.0 + 7.1i along b and 1.8 + 6.5i along c."]}, "run_times": {"this_property": ["Our DFT code, r²SCAN single point with independent-particle optics (44 atoms, 216 k-points, 243 empty bands, spin-polarised): 5.5 h on 16 vCPUs (AMD EPYC)."]}}